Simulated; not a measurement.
{"formula": "Er6Ni2Sn", "space_group": "Immm", "property": "orbital make-up of the electronic states", "method": {"name": "r²SCAN, with Löwdin's projections of the states", "program": "our DFT code", "known_error": "In our tests on 61 crystals, our DFT code and VASP agreed within 0.05 eV on a centre and 1 point on a share nine times in ten, but another choice of orbitals often changes a share by 10 to 60% of itself, and typically moves a centre by 0.1 eV, or by 0.3 for an early metal's d and 0.7 for a metal's p."}, "notes": ["Our DFT code projects the states on free atoms' orbitals, made orthogonal by Löwdin's method, and our own script averages over energy, so counts and shares are approximate.", "A shell's centre is the mean energy of the middle 80% of its filled states, over all its element's atoms, and its marks are the means around their 10% and 90% points. Its count includes its share of the bonds, so a formally empty shell has one too.", "Energies are from the Fermi level, and states are counted down to −12 eV, or −17 for Er 5d, Sn 5s and Sn 5p. A shell may have gaps between its marks, so its centre is a mean and needn't be a level. Weight in a distant band can pull a mark far out, and the centre too.", "Densities of states are of both spins, and are converged to about 5%, except beside narrow peaks and in dips. Those at the Fermi level are averaged over about 0.1 eV, so beside a steep edge they take in its tail.", "The rest of the states lies in shells that aren't named, such as most elements' outer s, or in no orbital, as between the atoms. Most metals' empty p shells aren't projected on, so their neighbours' counts and shares take in part of that weight.", "The d shell of Er is wide enough to take in part of the neighbours' states, so its weight in the filled states and at the Fermi level can be too high.", "These states are calculated without spin–orbit coupling, which would split Sn 5p.", "The remaining notes are on the crystal's structure and ground state.", "Er is calculated as trivalent, with its 4f electrons held in the core, so their moment and levels are left out. Its PAW file is pslibrary's, regenerated with an added f projector that was set by agreement with VASP.", "The ground state's values with spin–orbit coupling are our DFT code's without it, plus the changes that VASP finds in r²SCAN, since our DFT code can't add it with our PAW files that hold 4f electrons in the core."], "structure": {"cell": {"a": 9.194, "b": 9.566, "c": 9.981}, "sites": [["Er", "8l", 0, 0.2932, 0.23], ["Er", "8m", 0.1913, 0, 0.1736], ["Er", "8n", 0.295, 0.3188, 0], ["Ni", "4g", 0, 0.1464, 0], ["Ni", "4i", 0, 0, 0.3744], ["Sn", "2b", 0, 0.5, 0.5], ["Sn", "2d", 0.5, 0, 0.5]], "relaxed_in": "r²SCAN", "starting_structure": "a calculated one from the Materials Project"}, "values": {"filled_shells": {"Er 5d": {"electrons_per_atom": 2.1, "centre_eV": -1.74, "lower_mark_eV": -3.8, "upper_mark_eV": -0.3}, "Ni 3d": {"electrons_per_atom": 8.8, "centre_eV": -2.19, "lower_mark_eV": -2.8, "upper_mark_eV": -1.4}, "Sn 5s": {"electrons_per_atom": 1.3, "centre_eV": -7.9, "lower_mark_eV": -8.3, "upper_mark_eV": -5.2}, "Sn 5p": {"electrons_per_atom": 3.1, "centre_eV": -2.57, "lower_mark_eV": -4.1, "upper_mark_eV": -1.1}}, "states_at_the_fermi_level_per_eV_per_atom": 0.77, "mean_states_per_eV_per_atom_in_ranges_from_the_fermi_level": {"−1.5 to 0 eV": 0.73, "−0.3 to 0 eV": 0.77, "0 to 0.3 eV": 0.79, "0 to 1.5 eV": 1.07}, "shares_at_the_fermi_level_percent": {"Er 5d": 71, "Ni 3d": 10, "Sn 5p": 3, "the rest": 16}, "states_at_the_fermi_level_per_eV_per_atom_of_its_element": {"Er 5d": 0.82, "Ni 3d": 0.34, "Sn 5s": 0.032, "Sn 5p": 0.22}}, "ground_state": {"method": "r²SCAN", "program": "our DFT code", "energy_above_hull_meV_per_atom": 32, "magnetic_order_without_4f_moments": "none"}, "notes_on_the_results": {"notes": ["Within 1.5 eV of the Fermi level the density of states, per eV and atom and averaged over about 0.1 eV, is highest (1.56) at +1.20 eV. Within 1.5 eV of the Fermi level it is lowest (0.50) at −0.80 eV."]}, "run_times": {"this_property": ["Our DFT code, r²SCAN single point with density of states (18 atoms, 6×6×6 k-mesh, 10×10×10 k-mesh for the density of states): 1.9 min on 16 vCPUs (AMD EPYC)."]}}